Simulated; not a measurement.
{"formula": "Os2As3P", "space_group": "Pm", "property": "relaxed structure and formation energy", "method": {"name": "r²SCAN", "program": "our DFT code", "known_error": "On compounds other than oxides and halides in our tests, it missed measured formation enthalpies by 0.06 eV per atom and volumes by 1.6% on average. Its competing phases and elements may have used any of our builds. Put on one zero, their energies agreed within 0.13 meV per atom in nine of ten, but about one magnetic run in fifty ended in another state."}, "notes": ["A learned potential took the relaxation's first steps, and DFT finished it. No distortion of lower symmetry was looked for, except any that an order of spins or orbitals brings, so the crystal may be unstable against one.", "The values with spin–orbit coupling rest on a further run, with no atom moved. All the others leave it out. In our tests on six compounds, our DFT code and VASP differed by 0.01 eV per atom on average in the coupling's effect on the formation energy.", "The hull is built from a list of measured and predicted phases of these elements, in the same method. Most of those were relaxed by a learned potential and then loosely by DFT, which in a few left the potential's cell as it was.", "In our tests the cohesive energies of 22 transition metals missed by 0.4 eV per atom on average, and a compound carries its elements' errors in proportion.", "A label such as Os1 counts that element's sites, in the structure's order.", "Our list of phases has no other structure of this formula, so none was compared.", "With spin–orbit coupling a gap in r²SCAN is usually too narrow, so it needn't be nearer the real one than the gap without."], "values": {"formation_energy_eV_per_atom": -0.353, "energy_above_hull_meV_per_atom": 11, "cohesive_energy_eV_per_atom": 5.06, "band_gap_eV": 0.79, "gap_is_direct": false, "least_direct_gap_eV": 1.1, "density_g_per_cm3": 10.68, "volume_Å3_per_atom": 16.48, "magnetic_order": "none", "formation_energy_with_spin_orbit_eV_per_atom": -0.339, "band_gap_with_spin_orbit_eV": 0.68, "least_direct_gap_with_spin_orbit_eV": 1.0, "dimensions_of_bonding": 3, "is_polar": true, "nearest_neighbours_Å": {"Os–P": 2.35, "As–P": 2.43, "As–As": 2.44, "Os–As": 2.44}, "neighbours": {"Os1": "2 P at 2.38 Å, 4 As (2 at 2.44 and 2 at 2.53 Å) and 2 Os at 3.01 Å [OsP₂As₄ octahedron, angles 73 to 104°]", "Os2": "1 P at 2.35 Å, 5 As (4 at 2.47 and 1 at 2.50 Å) and 2 Os at 3.01 Å [OsPAs₅ octahedron, angles 75 to 105°]", "As1": "1 As at 2.44 Å and 3 Os (1 at 2.44 and 2 at 2.47 Å)", "As2": "3 Os (1 at 2.44 and 2 at 2.47 Å) and 1 As at 2.44 Å", "As3": "1 P at 2.43 Å and 3 Os (1 at 2.50 and 2 at 2.53 Å)", "P": "3 Os (1 at 2.35 and 2 at 2.38 Å) and 1 As at 2.43 Å"}, "lowest_mixture_of_other_formulas": [{"formula": "OsAs2", "space_group": "Pnnm", "share_of_atoms": 0.75, "formation_energy_eV_per_atom": -0.282, "structure_is_from": "the Materials Project"}, {"formula": "OsP2", "space_group": "Pnnm", "share_of_atoms": 0.25, "formation_energy_eV_per_atom": -0.607, "structure_is_from": "the Materials Project"}], "energy_above_that_mixture_meV_per_atom": 11}, "structure": {"cell": {"a": 5.345, "b": 3.015, "c": 6.137, "beta": 90.9}, "sites": [["Os", "1a", 0, 0, 0], ["Os", "1b", 0.4817, 0.5, 0.4852], ["As", "1a", 0.1575, 0, 0.629], ["As", "1a", 0.816, 0, 0.3609], ["As", "1b", 0.6492, 0.5, 0.8677], ["P", "1b", 0.3128, 0.5, 0.129]], "relaxed_in": "r²SCAN", "before_relaxation": {"source": "a calculated one from the Open Quantum Materials Database", "space_group": "Pm", "cell": {"a": 5.392, "b": 3.025, "c": 6.175, "beta": 90.91}, "sites": [["Os", "1a", 0, 0, 0], ["Os", "1b", 0.4803, 0.5, 0.484], ["As", "1a", 0.1561, 0, 0.6299], ["As", "1a", 0.8141, 0, 0.3588], ["As", "1b", 0.6483, 0.5, 0.865], ["P", "1b", 0.3116, 0.5, 0.1286]]}}, "notes_on_the_results": {"notes": ["The formation energy is relative to hcp Os, black As (not its usual form) and black P (measured enthalpies usually start from red P or else from white P, which lies higher).", "No moments survive from a start with parallel spins.", "The band gap is indirect, from a point near k = (0, 0.18, 0.5) to a point near k = (0, 0.2, 0). The least direct gap lies at a point near k = (0.05, 0.22, −0.26). Here k is in the reciprocal axes of the conventional cell.", "At its size, the gap in r²SCAN is typically 20 to 40% too narrow, by our tests, and can be under half the real one."]}, "run_times": {"relaxation_and_ground_state": ["The learned potential PET-MAD, first guess at the structure, which DFT may not use (6 atoms): 23 s on 4 vCPUs (Intel Xeon).", "Our DFT code, r²SCAN single point, 4 runs (6 atoms): from 5 s (108 k-points) to 23 s (384 k-points) on 4 vCPUs, summing to 53 s.", "Our DFT code, r²SCAN relaxation (6 atoms, 168 k-points, 6 steps): 15 s on 4 vCPUs (Intel Xeon).", "Our DFT code, r²SCAN single point with band energies (6 atoms, 216 k-points, bands at 339 k-points): 11 s on 16 vCPUs (Intel Xeon).", "Our DFT code, r²SCAN single point with band energies, 2 runs (6 atoms, 216 k-points): 8 s (bands at 33 k-points) and 8 s (bands at 24 k-points) on 4 vCPUs (AMD EPYC).", "Our DFT code, r²SCAN+SOC single point with band energies (6 atoms, 108 k-points, bands at 17 k-points): 13 s on 4 vCPUs (AMD EPYC).", "Our DFT code, r²SCAN+SOC single point with band energies (6 atoms, 108 k-points, with a search for the band edges over many further k-points): 12 s on 16 vCPUs (Intel Xeon).", "Together these used 14 vCPU-minutes."]}}